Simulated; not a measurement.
{"formula": "K2CdPu3O12", "space_group": "P-1", "property": "relaxed structure and formation energy", "method": {"name": "r²SCAN+U (U = 1 eV on Pu)", "program": "dft", "known_error": "On 18 oxides and halides of Np and Pu in our tests, each left out of the fit of its elements' energies, it missed measured formation enthalpies by 0.04 eV per atom on average, but, partly against estimated enthalpies, it put some halides 0.05 to 0.27 too low."}, "notes": ["DFT took every step of the relaxation. No distortion of lower symmetry was looked for, except any that an order of spins or orbitals brings, so the crystal may be unstable against one.", "The values with spin–orbit coupling rest on a further run, with no atom moved and the spins started along c. All the others leave it out.", "The hull is built from a list of measured and predicted phases of these elements, in the same method. Most of those were relaxed by a learned potential and then loosely by DFT, which in a few left the potential's cell as it was.", "The energies of the metals with a U, and of O₂, F₂ and Cl₂, each have a shift that is fitted to measured formation enthalpies.", "The density takes Pu's mass number as 244.", "A label such as Pu1 counts that element's sites, in the structure's order.", "The formation energy is relative to bcc K, hcp Cd, Pu's fitted energy and O₂'s fitted energy.", "Our list of phases has no other structure of this formula, so none was compared.", "The moments on plutonium are the spins alone, without the orbital moment, which opposes the spin and is usually as large or larger. The real moments on plutonium, and their order, may be quite different, or they may vanish.", "Plutonium has no stable isotope, so this crystal is radioactive.", "The formation energy isn't corrected for spin–orbit coupling.", "In our tests on NpO₂ and PuO₂, the gap in r²SCAN+U was 0.9 to 1.4 eV too narrow (against the measured gaps in McCleskey et al., J. Appl. Phys. 113, 013515, 2013).", "With spin–orbit coupling a gap in r²SCAN+U is usually too narrow, so it needn't be nearer the real one than the gap without.", "r²SCAN+U can choose the wrong magnetic order, or give one to a crystal that really has none.", "With a U, an order of the f orbitals can distort a crystal far more than it really does."], "caution": "Some of these results are doubtful; see the notes after them.", "values": {"formation_energy_eV_per_atom": -2.254, "energy_above_hull_meV_per_atom": 84, "band_gap_eV": 1.36, "gap_is_direct": true, "least_direct_gap_eV": 1.36, "density_g_per_cm3": 6.14, "volume_Å3_per_atom": 16.75, "magnetic_order": "ferrimagnetic", "kind_of_order_is_decided_in_this_method": false, "net_moment_μB_per_formula_unit": 2.0, "band_gap_with_spin_orbit_eV": 1.11, "dimensions_of_bonding": 3, "is_polar": false, "nearest_neighbours_Å": {"Pu–O": 1.77, "Cd–O": 2.26, "K–O": 2.78}, "neighbours": {"K": "10 O at 2.78 to 3.36 Å [1 more O at 3.79 Å]", "Cd": "6 O (4 at 2.26 and 2 at 2.38 Å) [CdO₆ octahedron, angles 73 to 107°]", "Pu1": "6 O (2 at 1.77, 2 at 2.19 and 2 at 2.34 Å, the nearest two 180° apart) [PuO₆ octahedron, uneven bonds]", "Pu2": "6 O (2 at 1.87, 2 at 1.92 and 2 at 2.26 Å) [PuO₆ octahedron, uneven bonds, angles 82 to 98°]", "Pu3": "6 O (2 at 1.83, 2 at 2.02 and 2 at 2.20 Å) [PuO₆ octahedron, uneven bonds, angles 86 to 94°]", "O1": "2 Pu at 1.92 and 2.34 Å (131° apart) and 2 K at 3.30 and 3.36 Å", "O2 and O5": "1 Pu at 1.83 to 1.87 Å, 1 Cd at 2.26 to 2.38 Å and 2 K at 2.96 to 3.35 Å", "O3": "2 Pu at 2.19 and 2.20 Å and 1 Cd at 2.26 Å", "O4": "1 Pu at 1.77 Å and 2 K at 2.78 and 2.84 Å", "O6": "2 Pu at 2.02 and 2.26 Å (132° apart) and 2 K at 2.89 and 2.97 Å"}, "shortest_distances_of_other_pairs_Å": {"Cd–Pu": 3.33, "K–Pu": 3.83, "Pu–Pu": 3.88, "K–K": 3.91}, "lowest_mixture_of_other_formulas": [{"formula": "K2Pu2O7", "space_group": "P-1", "share_of_atoms": 0.611, "formation_energy_eV_per_atom": -2.598, "structure_is_by_analogy": true}, {"formula": "PuO2", "space_group": "Fm-3m", "share_of_atoms": 0.167, "formation_energy_eV_per_atom": -3.613, "structure_is_from": "the Materials Project"}, {"formula": "CdO", "space_group": "Fm-3m", "share_of_atoms": 0.111, "formation_energy_eV_per_atom": -1.331, "structure_is_from": "the Materials Project"}, {"formula": "O2", "share_of_atoms": 0.111}], "energy_above_that_mixture_meV_per_atom": 84}, "structure": {"cell": {"a": 6.652, "b": 7.64, "c": 7.656, "alpha": 60.93, "beta": 67.04, "gamma": 65.96}, "sites": [["K", "2i", 0.4282, 0.3563, 0.2995], ["Cd", "1a", 0, 0, 0], ["Pu", "1b", 0, 0, 0.5], ["Pu", "1c", 0, 0.5, 0], ["Pu", "1d", 0.5, 0, 0], ["O", "2i", 0.073, 0.6449, 0.707], ["O", "2i", 0.12, 0.6668, 0.0263], ["O", "2i", 0.1892, 0.923, 0.2285], ["O", "2i", 0.2549, 0.0024, 0.5204], ["O", "2i", 0.3598, 0.0639, 0.8046], ["O", "2i", 0.3611, 0.2953, 0.9842]], "relaxed_in": "r²SCAN+U (U = 1 eV on Pu)", "before_relaxation": {"source": "a calculated one from the Alexandria database", "space_group": "R-3m", "cell": {"a": 7.971, "c": 17.951}, "sites": [["K", "6c", 0, 0, 0.3656], ["Cd", "3a", 0, 0, 0], ["Pu", "9d", 0.5, 0, 0.5], ["O", "18h", 0.1272, 0.8728, 0.1806], ["O", "18h", 0.1461, 0.8539, 0.9374]]}}, "notes_on_the_results": {"notes": ["The lowest orders that were compared lie within 1 meV per magnetic atom of each other, so in this method the crystal would order only below about 10 K, if at all, unless other pairs of spins couple more strongly.", "The crystal's relaxation began in space group R-3m with 18 atoms in the primitive cell, and didn't keep that symmetry.", "Through its 6 O, Cd shares edges with 2 Pu, and corners with 4 Pu. Through their 6 O, Pu1 and Pu2 each share corners with 2 Cd and 4 Pu (Pu–O–Pu 130 to 132°). Through its 6 O, Pu3 shares edges with 2 Cd, and corners with 4 Pu (Pu–O–Pu 130 to 132°). That count leaves out K.", "Started from a learned potential's guess instead, DFT relaxes the crystal into another form, which isn't clearly lower.", "The magnetic order is undecided, since the lowest states are too close to rank with confidence.", "The gap depends on the order: in r²SCAN+U and on the same k-points, another state, with opposed spins and no net moment, has a gap that is 0.06 eV wider.", "Occupations of the f shells' natural orbitals, out of 1 for each spin, with U = 1 eV on Pu: Pu1, majority 0.99, 0.98, 0.67, 0.34, 0.31, 0.16, 0.12 and minority 0.59, 0.26, 0.23, 0.13, 0.11, 0.06, 0.00; Pu3, majority 0.99, 0.63, 0.49, 0.39, 0.26, 0.25, 0.17 and minority 0.55, 0.34, 0.25, 0.22, 0.20, 0.16, 0.00; Pu2, majority 0.99, 0.59, 0.55, 0.32, 0.25, 0.23, 0.20 and minority 0.49, 0.44, 0.24, 0.22, 0.21, 0.19, 0.01. These 5f orbitals are found without spin–orbit coupling, which would mix them, so the real states are combinations of them.", "The electrons with a U may settle in several states, and this is the lowest that a search found in this cell. The orbitals with a U have less symmetry than the starting structure, and the atoms were free to follow.", "The band gap is direct, at the zone-boundary point k = (0.5, 0.5, 0.5). Both edges of the gap belong to the majority spin. The conduction bands are as low at Γ, to within 0.01 eV. Here k is in the reciprocal axes of the conventional cell."]}, "run_times": {"relaxation_and_ground_state": ["The learned potential PET-OMat, first guess at the structure, which DFT may not use (18 atoms): 12 s on 4 vCPUs (Intel Xeon).", "r²SCAN+U single point, 21 runs (18 atoms): from 35 s to 10 min (both of those: 3×3×3 k-mesh, spin-polarised) on 4 vCPUs (Intel Xeon), summing to 67 min.", "r²SCAN+U single point, 76 runs (spin-polarised): from 21 s (18 atoms, 3×3×3 k-mesh, light settings) to 8.9 min (36 atoms, 54 k-points, light settings) on 16 vCPUs, summing to 1.7 h.", "r²SCAN+U search for the lowest filling of the orbitals, 6 runs (18 atoms, spin-polarised, light settings): from 41 s to 3.7 min (both of those: 12 k-points) on 4 vCPUs (Intel Xeon), summing to 12 min.", "r²SCAN+U relaxation, 7 runs (18 atoms, spin-polarised): from 89 s (36 k-points, 2 steps) to 42 min (4×4×4 k-mesh, 29 steps) on 16 vCPUs (Intel Xeon), summing to 83 min.", "r²SCAN+U relaxation, with its SCF unconverged (18 atoms, 36 k-points, spin-polarised): 91 s on 16 vCPUs (Intel Xeon).", "r²SCAN+U single point with band energies, 4 runs (18 atoms, spin-polarised): from 26 s (3×3×3 k-mesh, bands at 17 k-points) to 2.3 min (150 k-points, bands at 155 k-points) on 16 vCPUs (Intel Xeon), summing to 6.1 min.", "r²SCAN+U+SOC single point with band energies, 2 runs (18 atoms, 3×3×3 k-mesh): 4.8 min (bands at 17 k-points) and 34 min (with a search for the band edges over many further k-points) on 16 vCPUs (Intel Xeon).", "Together these used 67 vCPU-hours."]}}